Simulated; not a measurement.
{"formula": "Mg3Ga2Se6", "space_group": "R3", "property": "second-order optical susceptibility", "method": {"name": "r²SCAN perturbation theory to third order, for the electrons at low frequency with the ions held, on the structure from r²SCAN+rVV10", "program": "The DFT code, with our own scripts for the figures over directions", "known_error": "In our tests on 17 crystals with gaps over 1.5 eV in r²SCAN, a main entry was typically 15% from the one measured with infrared light and at worst 3 times it, in NaNO₂, and small entries were far rougher."}, "notes": ["The response has local fields but no excitons, and keeps r²SCAN's own gap, which is about 1.9 eV on its k-mesh, though a mesh can miss the band edges.", "d is half of χ⁽²⁾, in Voigt's notation with x along a and z along c. Symmetry, and Kleinman's at low frequency, gives the entries that aren't listed, and all change sign in the inverted crystal.", "A powder's d is Kurtz and Perry's root mean square over orientations, which ignores phase matching. The largest d is a size, without its sign.", "The remaining notes are on the crystal's structure and ground state.", "The gap in r²SCAN+rVV10 is typically 20 to 30% too narrow, by our tests."], "values": {"powder_d_pm_per_V": 12.0, "largest_d_with_pump_and_harmonic_polarised_alike_pm_per_V": 16.1, "light_polarised_for_that_d": "at θ = 79° from z and φ = −60° from x", "d_pm_per_V": {"d11": 15.0, "d33": 14.2, "d31": -3.78, "d22": -0.01}, "refractive_indices_for_light_polarised": {"across c": 2.293, "along c": 2.277}, "miller_ratio_pm_per_V": 0.158}, "structure": {"cell": {"a": 7.1, "c": 19.692}, "sites": [["Mg", "9b", 0.0051, 0.3132, 0], ["Ga", "3a", 0, 0, 0.1685], ["Ga", "3a", 0, 0, 0.5043], ["Se", "3a", 0, 0, 0.2913], ["Se", "3a", 0, 0, 0.628], ["Se", "3a", 0, 0, 0.9449], ["Se", "9b", 0.0167, 0.3346, 0.1316]], "relaxed_in": "r²SCAN+rVV10", "starting_structure": "a calculated one, made by putting other elements into a structure from the Materials Project or the Crystallography Open Database and relaxing it with the learned potential PET-OMat"}, "ground_state": {"method": "r²SCAN+rVV10", "program": "dft", "energy_above_hull_meV_per_atom": 55, "magnetic_order": "none"}, "notes_on_the_results": {"notes": ["Miller's ratio is the powder's d over the cube of the mean linear susceptibility. The run bounds its own numerical error at 0.01 pm/V in an entry of d."]}, "run_times": {"this_property": ["r²SCAN DFPT Raman tensors and χ⁽²⁾ with their ground state (11 atoms, 4×4×4 k-mesh, 5×5×5 k-mesh for the density and further k-points of its own for the field's response): 10 min on 16 vCPUs (Intel Xeon)."]}}